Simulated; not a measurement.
{"molecule": "TaF5(NCMe)", "what": "The cross section and rate for the ionisation of (acetonitrile)pentafluorotantalum by electrons, with its polarisability, in the gas", "formula": "C2H3F5NTa", "ligands": {"NCMe": "acetonitrile"}, "about": "Each species is calculated as one molecule in vacuum, in its lowest form found. Molecules are chosen to fill series, and some have never been made.", "series": ["The ions of TaF5L (L neutral), in the gas"], "method": {"structure": "The lowest form found of the neutral, a singlet, from starts that the learned potential OrbMol-v2 proposed. It was relaxed in ωB97X-D3(BJ), in PySCF.", "cross_section": "The binary-encounter-Bethe (BEB) model of Kim and Rudd (Phys. Rev. A 50, 3954), a formula with no fitted constant, on the binding and kinetic energies of Hartree–Fock orbitals from PySCF 2.15.1. Those are in def2-TZVP. The level with the largest share (100%) of the orbital that ωB97X-D3(BJ)'s ion lacks is moved to ωB97M-V's vertical ionisation energy, as is any that lies above that, and the others keep Hartree–Fock's energies, which are often too deep. The rates depend strongly on those levels, so they're rougher than the peak. It's the total over all the ions that a collision gives, but leaves out excitation followed by autoionisation. Orbitals of like energies are listed together. Atoms beyond Ne have that basis uncontracted, and SBKJC core potentials, after Huo and Kim (Chem. Phys. Lett. 319, 576). Ionisation from those cores is left out.", "on_G₀W₀'s_levels": "The same sum, on ωB97X-D3(BJ)'s orbitals in that basis, with their binding energies from PySCF's G₀W₀ (density-fitted, by analytic continuation), and with no level moved. Each estimates a band of the photoelectron spectrum, without spin–orbit coupling, though beyond about 20 eV a real band often breaks up into satellites. Levels that DFT puts deeper than 40 eV only keep DFT's energies, and are marked so. A level's make-up is Löwdin's, in the free atoms' orbitals.", "dipole_and_polarisability": "ωB97M-V without its VV10 term, in PySCF, with all electrons in x2c-TZVPPall and diffuse functions. The polarisability is the electronic part alone, from the dipole in small static fields."}, "checks_against_measurements": ["On 1 measured peak cross section of a transition metal's compound, BEB on Hartree–Fock's levels is off by 0.30 Å² (2.0%), but that is too few to judge. BEB on G₀W₀'s levels is off by 9.7%.", "The rates, and the cross sections away from the peak, aren't checked.", "On 23 measured first photoelectron bands of transition metals' compounds (mostly closed shells), G₀W₀ is off by a mean of 0.25 eV (2.6%) and at most 0.7 eV, which passes the limit of 5% that was set beforehand. Their deeper levels aren't checked.", "On 16 measured polarisabilities (of hydrides, halides, three metallocenes and OsO4), ωB97M-V is off by a mean of 0.31 Å³ (3.6%), which passes the limit of 6% that was set beforehand, as do its trends. It had no case like this one, so this counts as unchecked."], "doubts": ["Some of these results are doubtful; see the notes after them."], "vertical_ionisation_energy_eV": {"ωB97M-V": 13.5, "PBE0-D3(BJ)": 12.86, "r²SCAN-D4": 12.21, "B2GP-PLYP-D3(BJ)": 13.96}, "Hartree–Fock_orbitals_[binding_eV,kinetic_eV,electrons]": [[14.9, 41.9, 4], [16.2, 89.2, 2, "moved to the ionisation energy"], [16.9, 84.3, 12], [17.5, 81.2, 4], [18.4, 75.7, 2], [18.6, 40.0, 4], [18.8, 61.1, 4], [19.1, 73.2, 4], [19.7, 78.0, 2], [19.8, 54.3, 2], [21.3, 48.6, 2], [29.9, 38.6, 2], [35.8, 61.3, 2], [41.2, 107.7, 4], [42.4, 104.6, 6], [53.9, 47.9, 6], [92.5, 36.3, 2], [308.9, 435.8, 4], [425.9, 601.9, 2], [715.0, 1013.4, 10]], "BEB_cross_section_Å²": {"15 eV": 0.0554, "20 eV": 1.34, "30 eV": 5.51, "50 eV": 10.1, "70 eV": 12.0, "100 eV": 12.9, "200 eV": 11.8, "500 eV": 7.75, "1000 eV": 4.92}, "its_peak": {"eV": 111, "Å²": 13.0}, "BEB_rate_coefficient_for_Maxwellian_electrons_m³_per_s": {"kT = 2 eV": {"value": 2.5e-17, "with_the_methods'_highest_and_lowest_ionisation_energies": [2.3e-17, 3.3e-17]}, "kT = 3 eV": {"value": 4.6e-16, "with_the_methods'_highest_and_lowest_ionisation_energies": [4.5e-16, 5.3e-16]}, "kT = 5 eV": {"value": 5.9e-15, "with_the_methods'_highest_and_lowest_ionisation_energies": [5.8e-15, 6.3e-15]}, "kT = 10 eV": {"value": 5.1e-14, "with_the_methods'_highest_and_lowest_ionisation_energies": [5.1e-14, 5.3e-14]}}, "on_G₀W₀'s_levels": {"G₀W₀_levels_[binding_eV,kinetic_eV,electrons,make-up]": [[13.7, 91.8, 2, "100% F 2p"], [14.1, 62.3, 4, "43% F 2p, 27% N 2p"], [14.4, 86.5, 8, "96% F 2p"], [14.7, 77.0, 4, "78% F 2p"], [15.1, 75.1, 4, "79% F 2p"], [15.9, 80.9, 2, "80% F 2p"], [16.3, 68.8, 6, "75% F 2p"], [16.8, 78.7, 4, "82% F 2p"], [17.6, 28.7, 4, "62% C 2p, 24% H 1s"], [17.6, 51.6, 2, "28% N 2p, 25% C 2p"], [19.2, 44.9, 2, "35% C 2p"], [26.6, 40.0, 2, "48% C 2s, 24% C 2p"], [30.8, 62.3, 2, "43% N 2s, 29% C 2s"], [35.0, 109.9, 4, "95% F 2s"], [36.2, 105.7, 6, "85% F 2s"], [48.2, 46.9, 6, "94% Ta 5p", "DFT's"], [82.5, 36.6, 2, "98% Ta 5s", "DFT's"], [282.6, 435.3, 4, "99% C 1s", "DFT's"], [394.3, 601.2, 2, "99% N 1s", "DFT's"], [673.3, 1012.9, 10, "100% F 1s", "DFT's"]], "BEB_cross_section_Å²": {"15 eV": 0.198, "20 eV": 2.72, "30 eV": 7.66, "50 eV": 12.8, "70 eV": 14.9, "100 eV": 15.7, "200 eV": 14.0, "500 eV": 9.03, "1000 eV": 5.7}, "its_peak": {"eV": 104, "Å²": 15.7}, "BEB_rate_coefficient_for_Maxwellian_electrons_m³_per_s": {"kT = 2 eV": 5.6e-17, "kT = 3 eV": 8.9e-16, "kT = 5 eV": 9.6e-15, "kT = 10 eV": 7.2e-14}, "agreement": "Its first level, at 13.71 eV, is 2% above ωB97M-V's vertical ionisation energy. Its peak is 21% above that on Hartree–Fock's levels, and its rate at kT = 3 eV is 92% above theirs."}, "in_ωB97M-V": {"dipole_moment_D": 8.52, "mean_polarisability_Å³": 10.5}, "atoms_in_ωB97X-D3(BJ)_Å": "Ta 0.000 0.000 0.000; F -1.184 1.308 0.670; F 0.874 -1.258 -1.103; F -1.284 -1.317 0.418; F 0.970 1.371 -0.860; F 1.070 -0.183 1.501; C -2.772 0.448 -4.013; C -1.960 0.322 -2.814; N -1.322 0.223 -1.874; H -3.269 1.419 -4.012; H -2.131 0.364 -4.891; H -3.519 -0.347 -4.027", "notes_on_the_results": {"doubts": ["ωB97M-V probably spreads the hole over the fluorines too widely. For 112 smaller fluorides where r²SCAN is similarly low, its vertical ionisation energy was a median 0.31 eV (2%) below CCSD(T)'s, and mostly 0.1 to 0.5 eV.", "In B2GP-PLYP-D3(BJ), TaF5(NCMe)⁺ at the neutral's structure slid away from the electronic state that it started in."]}, "run_times": ["ωB97X-D3(BJ) relaxations of a neutral species, with its vibrations, and its single points in four functionals and with spin–orbit coupling, and its ions at that structure, its Hartree–Fock orbitals and its dipole in small fields, in PySCF (12 atoms): 1,649 s on 8 vCPUs (Intel Xeon).", "ωB97X-D3(BJ) single points of a neutral and its cation, with the neutral's Hartree–Fock orbitals and G0W0 levels, in PySCF (12 atoms): 264 s on 8 vCPUs (AMD EPYC)."]}